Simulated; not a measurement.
{"formula": "MnPaNpO6", "space_group": "C2/c", "property": "magnetic ground state among collinear orders", "method": {"name": "r²SCAN+U (U = 1.7 eV on Mn)", "program": "dft", "known_error": "On oxides and halides with a U in our tests, it told rightly whether a magnet has a net moment or is an antiferromagnet in 158 of 184, missed measured ordered moments by 0.3 μB on average, and gave an order to 10 of 11 that really have none."}, "notes": ["The moments are spins alone, and a site's is that within a sphere whose radius is about 0.4 of its atom's shortest bond.", "A label such as O3 counts that element's sites, in the structure's order.", "The values with spin–orbit coupling rest on a further run, with no atom moved and the spins started along c. All the others leave it out. A small change in an actinide's spin doesn't show that the coupling matters little.", "Few compounds of Pa have been made, so a missing competing phase is likelier than usual.", "A partly filled 5f shell has several states in r²SCAN, and a calculation can end in one that is up to 0.1 eV per atom above the lowest, with another gap and another ranking of the magnetic orders. An order of the 5f electrons can distort a crystal far more here than it really does: in our tests it strained a cubic one by 3.5%.", "The moments on neptunium are the spins alone, without the orbital moment, which opposes the spin and is usually as large or larger. The real moments on neptunium, and their order, may be quite different, or they may vanish.", "r²SCAN puts the filled 5f levels of neptunium too high and the empty ones too low, so the real gap may be much wider than r²SCAN's, as it was by 1.5 to 2 eV in our tests of three dioxides."], "caution": "Some of these results are doubtful; see the notes after them.", "values": {"magnetic_order": "ferromagnetic", "kind_of_order_is_decided_in_this_method": false, "net_moment_μB_per_formula_unit": 7.0, "magnetisation_T": 0.62, "site_moments_μB": {"Mn": 4.24, "Pa": 0.04, "Np": 1.82, "O3": -0.04, "O1": -0.05}, "with_spin_orbit": {"sizes_of_spin_moments_μB": {"Mn": 4.24, "Np": 1.68}, "net_spin_moment_μB_per_formula_unit": 6.86}, "without_it_on_the_same_k_points": {"sizes_of_spin_moments_μB": {"Mn": 4.24, "Np": 1.82}, "net_spin_moment_μB_per_formula_unit": 7.0}, "list_of_orders_from_another_structure_or_filling": [{"order": "spins opposed in 2/3 of the Mn–Np pairs at 4.01 Å, none of the Mn–Mn pairs at 4.39 Å and 2/3 of the Np–Np pairs at 5.53 Å", "energy_meV_per_magnetic_atom": -44}, {"order": "parallel spins", "energy_meV_per_magnetic_atom": 0}, {"order": "spins opposed in 1/3 of the Mn–Np pairs at 4.01 Å, none of the Mn–Mn pairs at 4.39 Å and 2/3 of the Np–Np pairs at 5.53 Å", "energy_meV_per_magnetic_atom": 2.1}, {"order": "Mn opposed to Np (spins opposed in all of the Mn–Np pairs at 4.01 Å, none of the Mn–Mn pairs at 4.39 Å and none of the Np–Np pairs at 5.53 Å)", "energy_meV_per_magnetic_atom": 4.1}]}, "structure": {"cell": {"a": 6.168, "b": 9.655, "c": 8.864, "beta": 94.89}, "sites": [["Mn", "4a", 0, 0, 0], ["Pa", "4e", 0, 0.3225, 0.25], ["Np", "4e", 0, 0.6702, 0.25], ["O", "8f", 0.1242, 0.4964, 0.6376], ["O", "8f", 0.156, 0.1657, 0.1293], ["O", "8f", 0.159, 0.1732, 0.6351]], "relaxed_in": "r²SCAN+U (U = 1.7 eV on Mn)", "starting_structure": "a calculated one from the Alexandria database"}, "ground_state": {"method": "r²SCAN+U", "program": "dft", "energy_above_hull_meV_per_atom": 237}, "notes_on_the_results": {"notes": ["Opposed spins lay about as low or lower in the rougher runs, and that order may not have been relaxed in the structure by which parallel spins then gained, so the kind of order isn't decided.", "By their coarse meshes of k-points, the list's energies can be several meV off.", "The crystal's relaxation began in space group P-31c with 18 atoms in the primitive cell, and didn't keep that symmetry.", "This is the lowest state found from nine collinear starts. The list's distances and energies, per Mn or Np atom, are from rougher runs with fewer k-points, on the structure to which parallel spins first relaxed. With the two compared states relaxed and with the full k-points, the best other state lies 3.0 meV per Mn or Np atom higher. The list leaves out further states, from +2.2 up.", "Parallel spins gain 88 meV per Mn or Np atom by a distortion that changes the crystal's symmetry, to which an opposed order led, and the comparison allows for that. Much of that gain may come from another filling of the f orbitals, and not from the atoms' moves.", "The list is from before parallel spins gained 88 meV per Mn or Np atom, so its differences hold much of that gain, and aren't couplings of the spins."]}}